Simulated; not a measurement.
{"formula": "TeSe2", "space_group": "P-3m1", "property": "spin–orbit splittings at the band edges", "method": {"name": "r²SCAN with spin–orbit coupling", "program": "dft", "known_error": "In our tests on 11 semiconductors with no atom heavier than tellurium, r²SCAN's split-off energies were typically 5% under the measured ones (in Carrier and Wei, arXiv:cond-mat/0403409), while its gaps are usually too narrow, and its spin splittings have had only one test against measurement (Sakano et al., arXiv:1205.3005)."}, "notes": ["The bands, and so the gap, were made self-consistent with spin–orbit coupling, with no atom moved.", "The remaining notes are on the crystal's structure and ground state.", "With spin–orbit coupling a gap in r²SCAN+rVV10 is usually too narrow, so it needn't be nearer the real one than the gap without."], "caution": "The crystal's structure or ground state is in some doubt; see the notes after the results.", "structure": {"cell": {"a": 3.944, "c": 6.107}, "sites": [["Te", "1a", 0, 0, 0], ["Se", "2d", "1/3", "2/3", 0.2727]], "relaxed_in": "r²SCAN+rVV10", "starting_structure": "a calculated one from the Alexandria database"}, "values": {"r²SCAN_gap_without_the_coupling_eV": 0.17, "r²SCAN_gap_with_the_coupling_eV": 0.0}, "ground_state": {"method": "r²SCAN+rVV10", "program": "dft", "energy_above_hull_meV_per_atom": 12, "magnetic_order": "none"}, "notes_on_the_results": {"notes": ["With the coupling any gap is under 0.05 eV in this functional, so there are no band edges to tell of.", "HSE06 with the coupling keeps a gap, of 0.13 eV.", "The remaining notes are on the crystal's structure and ground state.", "The crystal lies 12 meV per atom above another structure of this formula, one from the Materials Project in space group C2, whose strongest bonds, judged by their lengths, form chains.", "In r²SCAN+rVV10, a gap as narrow as this crystal's is often half the real one, or less."]}, "run_times": {"this_property": ["r²SCAN single point, 2 runs (3 atoms): 4 s (144 k-points) and 6 s (450 k-points) on 4 vCPUs (AMD EPYC).", "r²SCAN single point with band energies, 3 runs (3 atoms, 320 k-points): from 5 s (bands at 3 k-points) to 10 s (bands at 190 k-points) on 4 vCPUs (AMD EPYC), summing to 22 s.", "r²SCAN+SOC single point with band energies (3 atoms, 240 k-points, with a search for the band edges over many further k-points): 10 s on 4 vCPUs (AMD EPYC).", "Together these used 2.8 vCPU-minutes."]}}